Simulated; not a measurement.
{"formula": "GdVO3", "space_group": "Pnma", "property": "Bader charges", "method": {"name": "r²SCAN+U (U = 1 eV on V), with Bader's analysis of the density", "program": "our DFT code", "known_error": "In our tests on over 100 crystals, our DFT code's and VASP's mean charges of an element differed by 0.01 e in the median, and by about 0.3 e at most, in perchlorates, where our DFT code's match a calculation with all the electrons."}, "notes": ["A Bader charge is not an oxidation state: in a salt it's usually smaller, and in an alloy it also counts how the atoms share the space.", "Our own script averages the atoms' charges, and gives any maximum of the density on a bond between two like atoms of a non-metal or metalloid to those atoms.", "The remaining notes are on the crystal's structure and ground state.", "In our tests on oxides, the gap in r²SCAN with a U missed measured ones by 0.5 eV on average, and was about as often too wide as too narrow.", "r²SCAN+U can choose the wrong magnetic order, or give one to a crystal that really has none."], "values": {"mean_charges_e": {"Gd": 2.15, "V": 1.92, "O": -1.36}, "mean_basin_volumes_Å3": {"Gd": 13.9, "V": 7.8, "O": 12.0}}, "structure": {"cell": {"a": 5.702, "b": 7.59, "c": 5.33}, "sites": [["Gd", "4c", 0.0676, 0.25, 0.4821], ["V", "4a", 0, 0, 0], ["O", "4c", 0.4625, 0.25, 0.6054], ["O", "8d", 0.1918, 0.5531, 0.6988]], "relaxed_in": "r²SCAN+U (U = 1 eV on V)", "starting_structure": "a calculated one from the Materials Project"}, "ground_state": {"method": "r²SCAN+U", "program": "our DFT code", "energy_above_hull_meV_per_atom": 0, "magnetic_order": "ferrimagnetic"}, "run_times": {"this_property": ["Our DFT code, r²SCAN+U single point with Bader charges (20 atoms, 180 k-points, spin-polarised): 60 s on 16 vCPUs (AMD EPYC)."]}}